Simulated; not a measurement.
{"formula": "K3(HF)2(HSO4)(SO4)", "space_group": "C2", "property": "effective masses", "method": {"name": "r²SCAN without spin–orbit coupling or phonons, as the bare bands' conductivity masses, averaged over each edge's carriers at 300 K", "program": "The DFT code and BoltzTraP2 26.3.1", "known_error": "We have no test on bands as narrow as its holes', whose masses depend strongly on the functional, and whose real carriers often hop as small polarons, while in our tests the electrons' masses of 12 semiconductors were 8% off HSE06's."}, "notes": ["A carrier's mass is the harmonic mean over directions.", "The distance to the next band is the least at one k-point, among the states within 0.1 eV of the edge.", "A density-of-states mass gives the effective density of states at 300 K, and can lie under the conductivity mass where a band isn't parabolic.", "Values are capped at 50 mₑ. A heavier mass is only rough, and the interpolation's noise can make it far too light.", "Coordinates of k are in the reciprocal axes of the conventional cell.", "The remaining notes are on the crystal's structure and ground state.", "The gap in r²SCAN is typically 20 to 30% too narrow, by our tests."], "caution": "Some of these results are doubtful; see the notes after them.", "values": {"electron_mass_mₑ": 0.56, "electron_masses_by_direction_mₑ": {"at 15° from c": 0.57, "across that direction": 0.55}, "electron_density_of_states_mass_mₑ": 0.55, "effective_density_of_conduction_states_at_300_K_per_cm3": 1e+19, "conduction_bottom_at": "Γ", "distance_to_the_next_conduction_band_eV": 1.41, "hole_mass_mₑ": "over 50", "hole_masses_by_direction_mₑ": {"at 12° from c": "over 50", "along b": "over 50", "at 12° from the normal to the bc plane": "over 50"}, "hole_density_of_states_mass_mₑ": 30, "effective_density_of_valence_states_at_300_K_per_cm3": 4.2e+21, "valence_top_at": "near k = (0.33, 0, −0.3)", "distance_to_the_next_valence_band_eV": 0.0}, "structure": {"cell": {"a": 20.543, "b": 6.138, "c": 8.217, "beta": 109.89}, "sites": [["K", "2a", 0, 0, 0], ["K", "2b", 0, 0.227, 0.5], ["K", "4c", 0.16, 0.4495, 0.0707], ["K", "4c", 0.2283, 0.4575, 0.6632], ["H", "4c", 0.0061, 0.4783, 0.1759], ["H", "4c", 0.0816, 0.7635, 0.6523], ["H", "4c", 0.1335, 0.1098, 0.3646], ["S", "4c", 0.0996, 0.7257, 0.3572], ["S", "4c", 0.1524, 0.9511, 0.862], ["O", "4c", 0.0572, 0.6292, 0.1868], ["O", "4c", 0.0789, 0.8552, 0.7521], ["O", "4c", 0.0802, 0.9607, 0.3566], ["O", "4c", 0.0833, 0.6119, 0.4976], ["O", "4c", 0.1452, 0.9946, 0.0297], ["O", "4c", 0.163, 0.1478, 0.7754], ["O", "4c", 0.1729, 0.7065, 0.3778], ["O", "4c", 0.2032, 0.7803, 0.8703], ["F", "4c", 0.0298, 0.36, 0.8373], ["F", "4c", 0.1695, 0.2215, 0.3676]], "relaxed_in": "r²SCAN", "starting_structure": "a measured one from the Crystallography Open Database"}, "ground_state": {"method": "r²SCAN", "program": "dft", "energy_above_hull_meV_per_atom": 0, "magnetic_order": "none"}, "notes_on_the_results": {"notes": ["Holes, whose edge lies at a point near k = (0.33, 0, −0.3): 85 mₑ at 12° from c, 280 along b and 370 at 12° from the normal to the bc plane, with a harmonic mean of 170. Their density-of-states mass, with all bands and valleys, is 30.4 mₑ. At the edge's own wavevector, the next band lies 0.02 eV lower. Among the states within 0.1 eV of the edge, that vertical distance falls to zero.", "A check of the slopes at some points suggests that the interpolation makes the holes about 9% too heavy."]}, "run_times": {"this_property": ["r²SCAN single point with band energies, 5 runs (36 atoms, 24 k-points): from 29 s (bands at 40 k-points) to 2.6 min (bands at 320 k-points) on 16 vCPUs (AMD EPYC), summing to 7.2 min.", "r²SCAN single point with band energies (36 atoms, 24 k-points, bands at 1 k-point): 27 s on 4 vCPUs (AMD EPYC).", "BoltzTraP2, band interpolation and Boltzmann transport (36 atoms, 11 bands, 231 irreducible k-points): 5 s on 4 vCPUs (Intel Xeon).", "Together these used 2.0 vCPU-hours."]}}